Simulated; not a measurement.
{"series": "Scattering at NiSi(001), ending in Si that lies 0.59 Å above the next layer, of Ni, with about 8 annealed adsorbed atoms on each nm²", "what_changes": "the element", "about": "These values are gathered from the members' own records, and the series may have further members that aren't given here. A pair of members is compared in the methods that have both. The methods disagree on it if two put it in opposite orders, each by more than any stated margin, and it's otherwise too close to tell if one is within that margin. Signs are counted likewise. A percentage is null where the mean size is within the margin. Agreement between methods doesn't show that they're right.", "quantities": [{"quantity": "drift_lost", "methods_and_checks": ["Plane-wave PAW DFT in the DFT code gave the probabilities with which the face reflects each Bloch state at the Fermi level of a half-infinite crystal into each other one. Boltzmann's equation then gave what that costs a current along the face, with the crystal's own band velocities and one mean free path for all states. Nothing is fitted. Structures were relaxed in r²SCAN (with rVV10 under a sheet), in cells about 1 nm wide, but for steps and ordered layers. A learned potential first relaxed any defects and roughness, and annealed or melted any cover that was laid at random, which may have ordered. All methods share those structures. Faces and their endings were chosen by their geometry, and not by their energies. drift_lost is 0 for a face that keeps every electron's velocity along it, and 1 for a diffuse one, and it passes 1 where electrons are turned back. One minus it is the specularity that gives a thick film the same resistivity under Fuchs' boundary condition on this crystal's own Fermi surface. That isn't the one that the free-electron formula would fit, nor the share that keeps its wavevector. The added resistivity times the thickness is for one such face on a film that is much thicker than the mean free path, and doesn't depend on that path. Both are means over the current's directions in the face, unless one is named. A point defect's cross-section is the rise in drift_lost over the flat bare face's, times the area for each defect. The atoms are frozen. Left out are roughness on scales beyond the cell, any conduction by surface states or by a covering layer itself, collisions while an electron lingers at the face, and a thin film's own quantised bands. This method missed its lab check. The main method differed from 14 measured rises in resistivity of thin single-crystal films, of 6 elemental metals, by a factor of 1.8 on average (all too low), with a guessed roughness or cover and the other face diffuse. In the one magnet it was over fourfold too low. It differed from 12 measured effects of covering or roughening a face by a factor of 2.0 on average, and on differences between one metal's covers did hardly better than predicting none. Nearly all of those measurements are from one laboratory. No compound has a firm check. Earlier calculations of scattering at faces missed too. For adsorbates in eight small cells, a cutoff of 570 eV, a thicker slab and a denser self-consistent mesh each moved drift_lost by at most 1.5%, four times the summed k-points by at most 3% (but one bare face's by 7%), and a deeper and finer relaxation by at most 6%. Cells 1.5 times as wide moved it by at most 3% for four rough faces and by +13% for an oxidised one, and raised four lone adsorbates' cross-sections by 0 to 23%. A smearing of 0.2 eV can itself change a face's reflections. Quantum wave packets, in tight-binding models fitted to DFT, were run on wide unrelaxed films 4 to 10 nm thick, with a lifetime of 15 fs. Their rise over the bulk's resistivity was the following multiple of this model's for the same finite film: 1.07 to 1.4 for rough Cu(111) and Cu(100), 1.4 to 1.6 for rough Rh(111), 1.6 to 2.4 for rough Mo(100), 0.8 to 0.9 for flat Cu(111), 1.2 to 1.3 for flat Rh(111), and 1.6 to 1.9 for flat Mo(100). On flat Cu(100) they gave a rise of 2 to 4%, where this model gives under 0.5%."], "members": [{"member": "flat and bare", "note": "In this cell the flat bare face is reconstructed, with its outermost atoms 0.31 Å rms off the crystal's period. It may differ in another cell or when warm. Its own record has a further doubt.", "r²SCAN": 0.427, "PBEsol": 0.422, "LAK": 0.421}, {"member": "about 8 O atoms on each nm², laid at random and annealed", "note": "In this cell the flat bare face is reconstructed, with its outermost atoms 0.31 Å rms off the crystal's period. It may differ in another cell or when warm. Its own record has a further doubt.", "r²SCAN": 0.601, "PBEsol": 0.6, "LAK": 0.605}], "agreement": {"margin": 0.02, "all methods": {"on_each_member's_sign": {"agree": 2, "disagree": 0}, "on_each_pair's_order": {"agree": 1, "disagree": 0}}, "PBEsol against r²SCAN": {"on_each_member's_sign": {"agree": 2, "disagree": 0}, "on_each_pair's_order": {"agree": 1, "disagree": 0}, "mean_difference": -0.003, "mean_absolute_difference_as_percent_of_the_mean_size": 0.6, "mean_absolute_difference_in_changes_between_members_as_percent_of_their_mean_size": 2.3}, "LAK against r²SCAN": {"on_each_member's_sign": {"agree": 2, "disagree": 0}, "on_each_pair's_order": {"agree": 1, "disagree": 0}, "mean_difference": -0.001, "mean_absolute_difference_as_percent_of_the_mean_size": 1.0, "mean_absolute_difference_in_changes_between_members_as_percent_of_their_mean_size": 5.7}}}]}